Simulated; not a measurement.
{"formula": "BaSrCu2", "space_group": "P-6m2", "property": "plasma frequency and Fermi velocity", "method": {"name": "r²SCAN+rVV10", "program": "The DFT code and BoltzTraP2 26.3.1", "known_error": "In our tests on 28 metals, its plasma frequencies missed the measured ones by 13% in the median and were mostly too high, most of all in the magnets Fe and FeSn, at 1.7 and 2.6 times the measured."}, "notes": ["BoltzTraP2 interpolated the bands from 455 irreducible k-points. The sums over the Fermi surface are at 300 K, without spin–orbit coupling. The plasma frequency is Drude's, unscreened. All electrons are taken to have one mean free path λ, which isn't calculated. Correlations that make electrons heavier are left out."], "structure": {"cell": {"a": 4.333, "c": 16.05}, "sites": [["Ba", "2g", 0, 0, 0.3682], ["Sr", "2h", "1/3", "2/3", 0.1223], ["Cu", "1a", 0, 0, 0], ["Cu", "1d", "1/3", "2/3", 0.5], ["Cu", "1e", "2/3", "1/3", 0], ["Cu", "1f", "2/3", "1/3", 0.5]], "relaxed_in": "r²SCAN+rVV10", "starting_structure": "a calculated one from the Open Quantum Materials Database"}, "values": {"plasma_frequency_eV": 2.96, "rms_fermi_velocity_1e5_m_per_s": 4.45, "resistivity_times_mean_free_path_1e-16_ohm_m2": 28.0, "lowest_plasma_frequency_eV": 2.9, "highest_plasma_frequency_eV": 3.06, "resistivity_times_mean_free_path_along_best_axis_1e-16_ohm_m2": 25.8, "resistivity_times_mean_free_path_along_worst_axis_1e-16_ohm_m2": 29.3}, "ground_state": {"method": "r²SCAN+rVV10", "program": "dft", "energy_above_hull_meV_per_atom": 5, "magnetic_order": "none"}, "notes_on_the_results": {"notes": ["The plasma frequency is 2.90 eV in the ab plane and 3.06 along c, with a root mean square of 2.96. On their own k-mesh, these sums have 0.55 states per eV and atom at the Fermi level.", "The resistivity times λ is 29.3 × 10⁻¹⁶ Ω m² in the ab plane and 25.8 along c, with a harmonic mean of 28.0."]}, "run_times": {"this_property": ["r²SCAN+rVV10 single point with band energies (8 atoms, 243 k-points, bands at 32 k-points): 24 s on 4 vCPUs (AMD EPYC).", "r²SCAN+rVV10 single point with band energies, 6 runs (8 atoms, 243 k-points): from 12 s (bands at 81 k-points) to 25 s (bands at 192 k-points) on 16 vCPUs (AMD EPYC), summing to 2.0 min.", "BoltzTraP2, band interpolation and Boltzmann transport, 4 runs (8 atoms, 5 bands): from 3 s (32 irreducible k-points) to 5 s (455 irreducible k-points) on 4 vCPUs (AMD EPYC), summing to 16 s.", "Together these used 35 vCPU-minutes."]}}